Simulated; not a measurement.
{"film": "amorphous In–Ga–Zn oxide (In:Ga:Zn = 2:1:3)", "defect": "one H in an oxygen vacancy", "method": "Plane-wave PAW DFT in VASP 6.6.1, with the potentials In_d, Ga_d_GW, Zn, O and H, at 450 eV, in a periodic amorphous cell of about 72 metal atoms, made self-consistent at the one k-point (¼, ¼, ¼). Each run begins with a rough one in PBEsol, which in a charged cell gives a BRMIX warning, as it starts from neutral atoms. Every run is a single point at a structure that r²SCAN relaxed in our DFT code, in a cell that a learned potential had quenched. A defect's structure is a minimum from a search about one site. It needn't be the lowest there, nor its charge the stable one. The cell has one defect for about 100 O, and a uniform background cancels any charge. Its O are matched to the perfect film's by the least movement, which also names any vacant site, and a distance from the defect is from the nearest of that site and its H. r²SCAN and LAK are meta-GGAs, and HSE06 is a screened hybrid. A quadrupole coupling, as NMR sees it, is C_Q = eQV_zz/h, where V_zz is the largest principal value in size of the electric field gradient at the nucleus, with the atoms at rest and no spin. η is that tensor's asymmetry, from 0 to 1, and near 1 the sign of C_Q means little. Q is 2.85783 for ²H, −25.58 for ¹⁷O, 772 for ¹¹⁵In, 107 for ⁷¹Ga and 122 for ⁶⁷Zn, in mb (Pyykkö, Mol. Phys. 116, 1328, 2018), the last good to 8%. The cores are frozen, so their polarisation is left out. The atoms described are any H, any hydroxyl's O, the nearest metal to any H on metal and, where electrons are trapped, the nearby metal or pair of metals whose spheres gain most s electrons in r²SCAN. Beside an H, those must also match the metals that hold the electrons in our DFT code. If that leaves no O or no metal, the most changed one is added, which is that within 4 Å whose 1s level the defect moves most, up or down. In, Ga and Zn count as bonded to O within 2.65, 2.35 and 2.5 Å, and to H within 2.45, 2.2 and 2.25, and H to O within 1.3.", "film's_making": "The film is modelled by 7 cubic, periodic and stoichiometric cells of 162 atoms, with no surface and no hydrogen of their own. A learned potential cooled each from a melt, at 10 K/ps from 1,900 to 700 K, at no pressure. 3 more of this film's cells were dropped for beginning to crystallise. r²SCAN relaxed the cells to zero pressure, though a cube keeps a shear stress of about 1 GPa, and aged them: it put a vacancy (neutral, and +2) or a proton at each O, or a hydride beside each metal atom, relaxed, undid that and relaxed again, and kept any form that was over 0.04 eV lower with no O–O or metal–metal bond. A wider search can still find lower ones. A sputtered or ALD film isn't made so, and its structure may differ.", "known_errors": "Against PySCF's r²SCAN with all electrons in 11 small molecules, the gradients at In, Ga and Zn were on average 10 to 12% too small with the usual potentials, and 2 to 4% with semicore ones, which free the next s and p shells. With either they were about 4% too small at O, and 3% too large at H. In four cells of amorphous InGaZnO₄, semicore potentials raised In's by 10%, Ga's by 9% and Zn's by 4%. No value here is corrected for that. In five defects' cells with the usual potentials, a cutoff of 600 eV or four k-points moved an element's in r²SCAN by under 1% on average. No larger cell was tried, and no second code has repeated a film.", "lab_check": "Against seven measured couplings of Zn, Ga and O in crystalline oxides and hydroxides, r²SCAN's median miss was 20%, which misses our bar of 15%, LAK's 20% and HSE06's 18%. r²SCAN's were 20 to 26% too small at three Ga, 43% at the one Zn, and up to 17% too large at three O. With semicore potentials, which we tried afterwards, its median miss was 18%. We found none at In or H, or in a film.", "series": "Quadrupole couplings: single H atoms in oxygen vacancies in amorphous In–Ga–Zn oxide (In:Ga:Zn = 2:1:3)", "cell": {"name": "cell 6, site 121, from a later search", "atoms_with_no_defect": "In24 Ga12 Zn36 O90", "side_Å": 12.56, "film's_density_g/cm³": 6.06}, "charge": "−1", "hydrogen_is": "H on metal", "metals_about_the_vacant_site_in_the_perfect_film": "In2Ga", "atoms_within_4_Å_of_the_defect_or_described_below,_by_their_numbers_in_this_cell,_xyz_in_Å": "the vacant site: 0.32 1.29 0.52; H 161: 0.00 0.00 0.00; In 12: 1.61 -0.44 -0.61; Zn 47: -1.27 -0.66 1.09; In 1: 0.00 2.88 -0.41; Ga 27: 0.17 1.93 2.28; Ga 31: -1.85 0.05 -1.61; O 151: -0.86 -1.51 -1.76; O 113: -2.54 0.40 0.10; O 89: -0.41 -0.03 2.69; O 85: 1.62 -1.72 1.22; O 103: -0.84 1.52 -2.16; O 104: 3.13 0.70 0.53; O 86: -1.59 2.50 2.62; O 138: 2.01 1.08 -2.08; O 156: 1.80 1.33 3.26; O 96: 2.09 3.84 -0.01; O 94: -1.32 -2.64 1.20; Zn 69: 1.57 -0.60 2.89; Zn 70: 3.12 2.43 -0.81; O 125: -1.86 3.77 0.16; O 77: 0.67 3.97 2.61; Zn 44: -1.45 -3.09 -0.81; O 144: 2.45 -2.12 -1.41; Zn 51: 0.57 -3.33 1.13; In 21: -3.08 2.27 1.02; Zn 41: 3.48 1.54 2.26; Ga 30: 2.22 4.30 1.74; In 7: 0.70 0.92 -3.81", "about_this_form": ["A wider search in r²SCAN has since found a lower form at this site and charge.", "In r²SCAN this form's highest filled level lies over the conduction edge or within 0.3 eV of it, so in a larger cell the band may take its electrons.", "Its H is bonded as at charge +1, and metals nearby trap the two further electrons. Except in Ga-rich films with no In, such forms nearly always lie over their site's form at +1 in HSE06, even with the Fermi level at the conduction edge."], "nuclei": [{"nucleus": "²H of atom 161", "is": "an H on metal", "neighbours_(and_how_many_O_each_metal_has)": "In at 1.78 Å (4 O), Zn at 1.80 Å (3 O); nearest O at 2.48 and 2.57 Å", "C_Q_MHz": {"r²SCAN": 0.068, "LAK": 0.07, "HSE06": 0.07}, "η": {"r²SCAN": 0.21, "LAK": 0.21, "HSE06": 0.21}}, {"nucleus": "¹⁷O of atom 151", "is": "the most changed O within 4 Å", "neighbours_(and_how_many_O_each_metal_has)": "Ga at 1.85 Å (4 O), Zn at 1.93 Å (4 O), Zn at 1.98 Å (4 O)", "from_the_defect_Å": 2.48, "in_the_perfect_film": "Ga at 1.88 Å (4 O), Zn at 2.01 Å (4 O), Zn at 2.16 Å (4 O), In at 2.41 Å (6 O)", "moved_from_there_Å": 0.46, "in_the_perfect_film_in_r²SCAN": {"C_Q_MHz": -2.63, "η": 0.86}, "C_Q_MHz": {"r²SCAN": 4.79, "LAK": 4.57, "HSE06": 4.93}, "η": {"r²SCAN": 0.72, "LAK": 0.73, "HSE06": 0.75}}, {"nucleus": "¹¹⁵In of atom 12", "is": "the nearest metal to an H on metal", "neighbours": "O at 2.04, 2.15, 2.22 and 2.24 Å; H at 1.78 Å; nearest metal Ga at 3.07 Å", "from_the_defect_Å": 1.78, "in_the_perfect_film": "O at 2.13, 2.17, 2.18, 2.19, 2.27 and 2.41 Å; nearest metal Ga at 2.94 Å", "moved_from_there_Å": 0.26, "in_the_perfect_film_in_r²SCAN": {"C_Q_MHz": 208, "η": 0.62}, "C_Q_MHz": {"r²SCAN": -268, "LAK": -267, "HSE06": -280}, "η": {"r²SCAN": 0.96, "LAK": 0.96, "HSE06": 0.97}}, {"nucleus": "¹¹⁵In of atom 1", "is": "a metal with a share of the trapped electrons", "neighbours": "O at 2.14, 2.21, 2.33 and 2.36 Å; nearest metal Ga at 2.86 Å", "from_the_defect_Å": 1.87, "in_the_perfect_film": "O at 2.09, 2.09, 2.13, 2.20 and 2.22 Å; nearest metal Zn at 3.21 Å", "moved_from_there_Å": 0.31, "s_electrons_gained_in_r²SCAN": 0.15, "in_the_perfect_film_in_r²SCAN": {"C_Q_MHz": 224, "η": 0.91}, "C_Q_MHz": {"r²SCAN": -240, "LAK": -258, "HSE06": -263}, "η": {"r²SCAN": 0.96, "LAK": 0.88, "HSE06": 0.91}}, {"nucleus": "⁷¹Ga of atom 27", "is": "a metal with a share of the trapped electrons", "neighbours": "O at 1.88, 2.00, 2.08 and 2.13 Å; nearest metal In at 2.86 Å", "from_the_defect_Å": 1.88, "in_the_perfect_film": "O at 1.87, 1.89, 1.96, 2.01 and 2.06 Å; nearest metal Zn at 2.88 Å", "moved_from_there_Å": 0.21, "s_electrons_gained_in_r²SCAN": 0.1, "in_the_perfect_film_in_r²SCAN": {"C_Q_MHz": -12.5, "η": 0.2}, "C_Q_MHz": {"r²SCAN": -14.9, "LAK": -14.2, "HSE06": -15.2}, "η": {"r²SCAN": 0.76, "LAK": 0.93, "HSE06": 0.76}}], "other_atoms_within_4_Å": {"columns": "the atom (and its neighbours), its distance from the defect in Å, C_Q in MHz in the perfect film in r²SCAN, the same here in r²SCAN, LAK and HSE06, and η here in r²SCAN", "rows": ["Zn 47 (3 O and 1 H, was 4 O) 1.80 27.7 25.6 25.7 26.1 0.63", "Ga 31 (4 O) 2.45 10.0 14.3 14.4 14.7 0.30", "O 113 (InGaZn) 2.57 5.09 4.32 4.13 4.46 0.68", "O 89 (InGaZn2) 2.64 3.99 3.76 3.55 -3.89 0.97", "O 85 (InGaZn2) 2.66 1.69 2.25 2.19 2.28 0.64", "O 103 (In2GaZn) 2.77 -3.27 -2.57 -2.53 -2.64 0.85", "O 104 (InGaZn2) 2.88 1.97 -2.52 -2.42 -2.67 0.90", "O 86 (In2GaZn) 3.08 4.04 3.72 3.49 3.76 0.88", "O 138 (In2Zn2) 3.08 2.93 2.77 2.60 2.99 0.21", "O 156 (GaZn3) 3.12 -3.16 -3.27 -3.16 -3.36 0.69", "O 96 (InGaZn2) 3.15 -2.44 -2.87 -2.76 -3.06 0.68", "O 94 (Zn4) 3.18 -2.91 -2.91 -2.81 -2.97 0.76", "Zn 69 (5 O) 3.28 9.8 -11.6 -11.9 -12.1 0.63", "Zn 70 (5 O) 3.31 27.2 -23.1 -23.4 -23.9 0.95", "O 125 (In3Zn) 3.31 2.30 2.47 2.20 2.53 0.71", "O 77 (InGa2) 3.41 5.00 3.62 3.49 3.80 0.53", "Zn 44 (4 O) 3.50 -20.5 -22.4 22.7 -23.3 1.00", "O 144 (InZn2, was InGaZn2) 3.53 4.37 -4.49 -4.26 -4.70 0.70", "Zn 51 (4 O) 3.56 11.7 12.9 13.1 13.1 0.92", "In 21 (5 O, was 6 O) 3.57 160 164 163 171 0.57", "Zn 41 (4 O) 3.62 23.7 26.2 26.8 26.4 0.31", "Ga 30 (4 O) 3.76 17.1 18.1 18.2 18.8 0.36", "In 7 (6 O) 3.98 360 -326 -326 -345 0.98"]}, "run_times": ["r²SCAN ground state, with core levels and field gradients, in VASP, 2 runs (162 atoms): 612 to 731 s each on 16 vCPUs (AMD EPYC, Intel Xeon).", "LAK ground state, with core levels and field gradients, in VASP (162 atoms): 598 s on 16 vCPUs (Intel Xeon).", "HSE06 ground state, with core levels and field gradients, in VASP (162 atoms): 3,023 s on 16 vCPUs (Intel Xeon)."]}